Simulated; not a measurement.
{"material": "Sr on GaN(0001)", "family": "contacts to nitride semiconductors", "design": {"semiconductor": "GaN", "face": "(0001)", "contact": "Sr"}, "name": "Sr on GaN(0001)", "semiconductor": "GaN", "semiconductor_face": "(0001)", "contact": "Sr", "contact_structure": "fcc", "contact_space_group": "Fm-3m", "spin": "none, so any magnetic order is left out", "terminating_element": null, "segregated_element": null, "method": "Periodic cells of alternating semiconductor and contact, each with two interfaces and its own orientation of the contact, which takes the strain. The learned potential PET-MAD chose each cell's endings and arrangement. Our DFT code then relaxed all but the semiconductor's middle in r²SCAN (PAW, 480 eV). A barrier joins r²SCAN's Fermi level to the bulk's HSE06 band edges through the electrostatic potential in that middle, with spin–orbit coupling in the valence edge. It is the named face's, and the interface energy is the mean of that face's and the opposite one's. The interface energy is against the bulk semiconductor and the strained contact, whose strain energy is the learned potential's, at the chemical potentials given, which are in the middle of any range that is left free, and against the pure element for any added atoms. That with no reservoir has each cell at the potentials that favour it least, of those that the two crystals allow. A relaxation has settled once its forces are under 0.12 eV/Å and the next step promises under 0.03 eV, or once they are under 0.35 eV/Å and two steps have gained under 0.03 eV.", "check_against_measurements": {"summary": "This method failed its comparison with measurements on such contacts. Against published electron barriers of 13 contacts on GaN and AlN, it was 1.16 eV off (root mean square), though studies of n-type and p-type layers differ by more than that among themselves. Within one study, the difference between two contacts was 1.00 eV off, which is worse than the 0.42 eV of predicting none. AlGaN₂, BN, most compounds and interface energies are unchecked. That comparison came before the search was made to favour stoichiometric faces, and a rerun of most of its cases was still worse than predicting none. The calculated gaps of GaN and AlN are 3.15 and 5.61 eV, against a measured 3.43 (Liu et al., MRS Proceedings) and 6.02 (Physical Review B 82, 075208, 2010). So these values are this method's, and aren't known to be a real contact's.", "properties": {}}, "notes": ["on this polar face the barrier is rough, as the potential's slope in the semiconductor's middle is followed in a straight line to the face", "every interface is clean and at 0 K; the search lets the outer 3 to 4 Å of each crystal mix, which for a reactive metal can take up most or all of the contact, as that may be only 11 Å thick", "the search is short and can miss the lowest arrangement, and the barriers have no image lowering or band bending", "the k-mesh is shifted to leave out the zone's centre, so states at a band's very edge aren't sampled; a negative barrier means that the Fermi level lies in the band, and its size is rough", "VASP supplied the band edges' small steps from the k-mesh to the true extrema, and the spin–orbit shift", "in choosing the cells, any more or less N than a stoichiometric face has was priced at whichever end of the semiconductor's range of chemical potentials favours it least", "the search could add or remove outer atoms, so the element that meets the contact needn't be the one that usually ends this face"], "caution": "Some of these results are doubtful; see the notes after them.", "electron_barrier_eV": 0.47, "hole_barrier_eV": 2.68, "hse06_band_gap_eV": 3.15, "interface_energy_J_per_m2": 0.54, "interface_energy_with_no_reservoir_J_per_m2": 0.71, "values_are": "means over the cells", "cells_without_a_result": 0, "barrier_standard_error_eV": 0.27, "barrier_standard_error_is": "from the 0.27 eV by which such a contact's cells usually scatter", "chemical_potentials_against_the_elements_eV": {"Ga": -0.65, "N": -0.65, "Sr": 0.0}, "cells": [{"contact_face": "(111)", "contact_strains_percent": [-2.2, -2.2], "area_angstrom2": 61.6, "formula": "Ga57N59Sr20", "electron_barrier_eV": 0.47, "hole_barrier_eV": 2.68, "interface_energy_J_per_m2": 0.54, "rough_electron_barrier_at_the_opposite_face_eV": 1.34, "depth_of_the_deepest_atom_whose_bonding_differs_from_the_bulks_angstrom": 5.1, "k_mesh": [4, 4, 1], "largest_force_eV_per_angstrom": 0.288, "relaxation_settled": true, "thickest_mixed_layer_angstrom": 2.4, "contact_atoms": 20, "contact_atoms_over_3.6_angstrom_from_the_semiconductors": 8, "structure_from_the_learned_potential": {"lattice_angstrom": [[-1.594, 8.284, 0.0], [-6.377, -5.523, 0.0], [3.302, 4.176, 37.512]], "species": ["Sr", "Sr", "Sr", "Sr", "N", "N", "N", "N", "N", "N", "N", "Ga", "Ga", "Ga", "Ga", "Ga", "Ga", "Ga", "N", "N", "N", "N", "N", "N", "N", "Ga", "Ga", "Ga", "Ga", "Ga", "Ga", "Ga", "N", "N", "N", "N", "N", "N", "N", "Ga", "Ga", "Ga", "Ga", "Ga", "Ga", "Ga", "N", "N", "N", "N", "N", "N", "N", "Ga", "Ga", "Ga", "Ga", "Ga", "Ga", "Ga", "N", "N", "N", "N", "N", "N", "N", "Ga", "Ga", "Ga", "Ga", "Ga", "Ga", "Ga", "N", "N", "N", "N", "N", "N", "N", "Ga", "Ga", "Ga", "Ga", "Ga", "Ga", "Ga", "N", "N", "N", "N", "N", "N", "N", "Ga", "Ga", "Ga", "Ga", "Ga", "Ga", "Ga", "Ga", "Ga", "Ga", "Ga", "Ga", "N", "N", "N", "N", "N", "N", "N", "Ga", "Ga", "Sr", "Sr", "Sr", "Sr", "N", "Ga", "N", "N", "Sr", "Sr", "Sr", "Sr", "Sr", "Sr", "Sr", "Sr", "Sr", "Sr", "Sr", "Sr"], "cartesian_positions_angstrom": [[-4.778, 4.603, -12.689], [-1.788, 6.872, -12.589], [-4.313, 0.878, -12.589], [-6.647, -2.218, -12.588], [-6.374, -0.0, -10.954], [-3.222, 5.542, -10.8], [-4.746, 2.783, -10.801], [-4.777, -2.801, -10.802], [-1.6, 8.259, -10.673], [-3.203, 0.022, -10.672], [-1.564, 2.768, -10.671], [-6.338, 1.86, -10.092], [-4.781, -0.96, -10.093], [-1.624, 4.626, -10.092], [-1.648, -0.9, -10.024], [-6.361, -3.739, -10.024], [-3.14, 1.883, -10.023], [-4.779, 4.603, -9.943], [-6.357, 1.833, -8.133], [-1.592, 4.623, -8.132], [-4.796, -0.93, -8.133], [-1.602, -0.925, -8.079], [-6.364, -3.686, -8.079], [-3.186, 1.854, -8.079], [-4.78, 4.604, -8.046], [-7.962, 2.75, -7.472], [-3.2, 0.002, -7.472], [-1.584, 2.774, -7.472], [-6.374, 0.001, -7.478], [-3.172, 5.531, -7.441], [-4.782, 2.747, -7.441], [-4.793, -2.75, -7.441], [-4.782, -2.756, -5.499], [-6.376, 0.0, -5.522], [-3.193, 0.0, -5.515], [-4.785, 2.759, -5.499], [0.004, -0.004, -5.515], [-1.59, 2.766, -5.515], [-3.184, 5.521, -5.499], [-6.377, -3.684, -4.872], [-1.588, 4.602, -4.867], [-4.782, -0.915, -4.867], [-6.379, 1.838, -4.867], [-1.594, -0.917, -4.872], [-3.184, 1.842, -4.872], [-4.781, 4.603, -4.866], [-6.377, -3.682, -2.917], [-1.594, 4.602, -2.917], [-4.783, -0.92, -2.917], [-6.377, 1.841, -2.917], [-1.594, -0.92, -2.917], [-3.188, 1.841, -2.917], [-4.783, 4.602, -2.917], [-4.783, -2.761, -2.277], [-6.377, 0.0, -2.277], [-3.188, 0.0, -2.277], [-4.783, 2.761, -2.277], [0.0, 0.0, -2.277], [-1.594, 2.761, -2.277], [-3.188, 5.522, -2.277], [-4.783, -2.761, -0.32], [-6.377, 0.0, -0.32], [-3.188, 0.0, -0.32], [-4.783, 2.761, -0.32], [0.0, 0.0, -0.32], [-1.594, 2.761, -0.32], [-3.188, 5.522, -0.32], [-6.377, -3.682, 0.32], [-1.594, 4.602, 0.32], [-4.783, -0.92, 0.32], [-6.377, 1.841, 0.32], [-1.594, -0.92, 0.32], [-3.188, 1.841, 0.32], [-4.783, 4.602, 0.32], [-6.377, -3.682, 2.277], [-1.594, 4.602, 2.277], [-4.783, -0.92, 2.277], [-6.377, 1.841, 2.277], [-1.594, -0.92, 2.277], [-3.188, 1.841, 2.277], [-4.783, 4.602, 2.277], [-4.783, -2.761, 2.917], [-6.377, 0.0, 2.917], [-3.188, 0.0, 2.917], [-4.783, 2.761, 2.917], [0.0, 0.0, 2.917], [-1.594, 2.761, 2.917], [-3.188, 5.522, 2.917], [-4.772, -2.755, 4.919], [-6.396, 0.002, 4.921], [-3.266, 0.027, 4.805], [-4.786, 2.749, 5.016], [0.023, -0.019, 4.904], [-1.535, 2.758, 4.904], [-3.212, 5.53, 4.797], [-6.312, -3.728, 5.588], [-1.64, 4.648, 5.577], [-4.818, -0.913, 5.572], [-6.423, 1.796, 5.629], [-1.628, -0.917, 5.436], [-3.115, 1.82, 5.437], [-4.755, 4.654, 5.522], [-2.642, -0.389, 7.498], [-4.576, 2.698, 7.674], [-1.364, 2.96, 7.838], [-2.619, 5.425, 7.825], [-4.49, -2.738, 8.386], [-4.559, -0.912, 7.559], [-2.917, 1.748, 7.572], [-6.214, -3.704, 7.599], [-4.487, 4.591, 7.544], [-6.272, 1.826, 7.79], [-1.375, -1.13, 8.819], [-1.241, 4.475, 9.018], [0.21, 0.135, 8.744], [-5.862, 0.044, 8.741], [-2.565, 0.513, 10.329], [-6.578, -2.431, 10.877], [-5.18, 3.524, 10.789], [-2.011, 6.008, 10.861], [0.167, 0.51, 10.746], [-5.282, 0.352, 11.802], [-2.382, 3.65, 12.128], [-3.296, 4.462, 12.693], [-0.978, 4.668, 14.07], [-3.668, 2.127, 13.841], [0.2, 0.361, 13.297], [-3.164, -2.205, 13.776], [-1.438, 2.335, 17.56], [-4.66, -0.365, 17.542], [-2.28, 6.543, 17.546], [-5.441, 3.782, 17.448], [-2.274, 0.001, 21.083], [-5.495, -2.7, 21.048], [-3.07, 4.188, 21.013], [-6.228, 1.464, 21.043]]}, "structure_relaxed_in_r2scan": {"lattice_angstrom": [[-1.594, 8.284, 0.0], [-6.377, -5.523, 0.0], [3.282, 4.125, 37.5]], "species": ["Sr", "Sr", "Sr", "Sr", "N", "N", "N", "N", "N", "N", "N", "Ga", "Ga", "Ga", "Ga", "Ga", "Ga", "Ga", "N", "N", "N", "N", "N", "N", "N", "Ga", "Ga", "Ga", "Ga", "Ga", "Ga", "Ga", "N", "N", "N", "N", "N", "N", "N", "Ga", "Ga", "Ga", "Ga", "Ga", "Ga", "Ga", "N", "N", "N", "N", "N", "N", "N", "Ga", "Ga", "Ga", "Ga", "Ga", "Ga", "Ga", "N", "N", "N", "N", "N", "N", "N", "Ga", "Ga", "Ga", "Ga", "Ga", "Ga", "Ga", "N", "N", "N", "N", "N", "N", "N", "Ga", "Ga", "Ga", "Ga", "Ga", "Ga", "Ga", "N", "N", "N", "N", "N", "N", "N", "Ga", "Ga", "Ga", "Ga", "Ga", "Ga", "Ga", "Ga", "Ga", "Ga", "Ga", "Ga", "N", "N", "N", "N", "N", "N", "N", "Ga", "Ga", "Sr", "Sr", "Sr", "Sr", "N", "Ga", "N", "N", "Sr", "Sr", "Sr", "Sr", "Sr", "Sr", "Sr", "Sr", "Sr", "Sr", "Sr", "Sr"], "cartesian_positions_angstrom": [[-4.777, 4.6, -12.698], [-1.784, 6.846, -12.584], [-4.332, 0.891, -12.583], [-6.633, -2.217, -12.588], [-6.375, 0.001, -10.937], [-3.225, 5.54, -10.797], [-4.747, 2.787, -10.796], [-4.776, -2.803, -10.799], [-1.603, 8.257, -10.672], [-3.204, 0.023, -10.674], [-1.564, 2.765, -10.672], [-6.341, 1.861, -10.098], [-4.782, -0.96, -10.1], [-1.626, 4.622, -10.099], [-1.65, -0.901, -10.032], [-6.363, -3.74, -10.032], [-3.142, 1.881, -10.031], [-4.782, 4.603, -9.956], [-6.358, 1.832, -8.127], [-1.594, 4.622, -8.127], [-4.797, -0.931, -8.128], [-1.603, -0.926, -8.079], [-6.366, -3.688, -8.079], [-3.186, 1.852, -8.079], [-4.782, 4.602, -8.053], [-7.964, 2.748, -7.478], [-3.201, 0.001, -7.478], [-1.584, 2.773, -7.478], [-6.375, -0.0, -7.48], [-3.175, 5.529, -7.448], [-4.782, 2.747, -7.448], [-4.793, -2.754, -7.448], [-4.781, -2.757, -5.499], [-6.376, -0.0, -5.518], [-3.192, -0.001, -5.514], [-4.786, 2.76, -5.499], [0.004, -0.004, -5.514], [-1.591, 2.766, -5.514], [-3.184, 5.519, -5.499], [-6.377, -3.684, -4.878], [-1.589, 4.601, -4.872], [-4.783, -0.916, -4.872], [-6.379, 1.838, -4.872], [-1.595, -0.919, -4.878], [-3.186, 1.841, -4.878], [-4.782, 4.602, -4.871], [-6.377, -3.682, -2.917], [-1.594, 4.602, -2.917], [-4.783, -0.92, -2.917], [-6.377, 1.841, -2.917], [-1.594, -0.92, -2.917], [-3.188, 1.841, -2.917], [-4.783, 4.602, -2.917], [-4.783, -2.761, -2.277], [-6.377, 0.0, -2.277], [-3.188, 0.0, -2.277], [-4.783, 2.761, -2.277], [0.0, 0.0, -2.277], [-1.594, 2.761, -2.277], [-3.188, 5.522, -2.277], [-4.783, -2.761, -0.32], [-6.377, 0.0, -0.32], [-3.188, 0.0, -0.32], [-4.783, 2.761, -0.32], [0.0, 0.0, -0.32], [-1.594, 2.761, -0.32], [-3.188, 5.522, -0.32], [-6.377, -3.682, 0.32], [-1.594, 4.602, 0.32], [-4.783, -0.92, 0.32], [-6.377, 1.841, 0.32], [-1.594, -0.92, 0.32], [-3.188, 1.841, 0.32], [-4.783, 4.602, 0.32], [-6.377, -3.682, 2.277], [-1.594, 4.602, 2.277], [-4.783, -0.92, 2.277], [-6.377, 1.841, 2.277], [-1.594, -0.92, 2.277], [-3.188, 1.841, 2.277], [-4.783, 4.602, 2.277], [-4.783, -2.761, 2.917], [-6.377, 0.0, 2.917], [-3.188, 0.0, 2.917], [-4.783, 2.761, 2.917], [0.0, 0.0, 2.917], [-1.594, 2.761, 2.917], [-3.188, 5.522, 2.917], [-4.773, -2.769, 4.909], [-6.395, -0.018, 4.91], [-3.266, 0.021, 4.785], [-4.784, 2.747, 5.003], [0.029, -0.022, 4.882], [-1.538, 2.75, 4.899], [-3.208, 5.528, 4.799], [-6.311, -3.739, 5.593], [-1.644, 4.64, 5.59], [-4.807, -0.923, 5.561], [-6.426, 1.784, 5.611], [-1.623, -0.912, 5.454], [-3.116, 1.805, 5.44], [-4.752, 4.65, 5.527], [-2.635, -0.381, 7.49], [-4.593, 2.686, 7.642], [-1.377, 2.971, 7.802], [-2.648, 5.409, 7.856], [-4.504, -2.719, 8.408], [-4.556, -0.91, 7.529], [-2.929, 1.757, 7.583], [-6.216, -3.692, 7.598], [-4.502, 4.579, 7.541], [-6.291, 1.826, 7.724], [-1.381, -1.131, 8.821], [-1.254, 4.472, 9.016], [0.213, 0.125, 8.734], [-5.872, 0.049, 8.699], [-2.585, 0.459, 10.316], [-6.605, -2.459, 10.838], [-5.085, 3.553, 10.769], [-2.009, 5.982, 10.851], [0.227, 0.49, 10.725], [-5.294, 0.319, 11.874], [-2.426, 3.644, 12.083], [-3.335, 4.498, 12.673], [-1.056, 4.628, 14.034], [-3.633, 2.17, 13.834], [0.249, 0.318, 13.229], [-3.198, -2.201, 13.756], [-1.474, 2.336, 17.506], [-4.662, -0.381, 17.524], [-2.295, 6.534, 17.445], [-5.494, 3.783, 17.399], [-2.257, -0.01, 21.062], [-5.559, -2.685, 21.009], [-3.101, 4.208, 20.961], [-6.219, 1.478, 21.014]]}}], "notes_on_the_results": {"notes": ["in its cell the two crystals have mixed, so the interface isn't abrupt: the barrier there is that of the mixed layer found, and not of the contact's own crystal and face, and the interface energy includes the heat of that reaction, as far as this thin cell and short search let it go", "the search could add or remove atoms at the chemical potentials given, as if from a reservoir, and the interface energy includes what that gained; had the two crystals been their only source, with pure elements left over, the same cells would give 0.71 J/m², or less if those elements reacted in turn"]}, "run_times": ["structure search with the learned potential PET-MAD (136 atoms): 638 s on 16 vCPUs (AMD EPYC).", "r²SCAN relaxation in our DFT code (136 atoms): 579 s on 16 vCPUs (Intel Xeon).", "r²SCAN single point in our DFT code (136 atoms): 755 s on 16 vCPUs (Intel Xeon)."]}